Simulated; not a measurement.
{"property": "formation energy of a vacancy, by several methods", "host": "Ga2O3", "host_structure": "β-phase", "defect": "neutral vacancy of O, on that one of its 3 unlike sites whose bonds in r²SCAN's perfect crystal are about Ga 1.87, Ga 2.01, Ga 2.08, Ga 2.08 Å", "charge": 0, "unpaired_electrons": 0, "definition": "The energy to take one atom of O out of the crystal and into half a free O₂ molecule in its triplet, which each method calculates in a box of 11 Å at Γ, with no empirical correction. The vacancy was relaxed from one slightly shaken start, and no other form or spin was sought. The neutral state needn't be the stable one.", "in_every_method": "The structures are r²SCAN's, in fixed supercells on the host's r²SCAN lattice, and the other methods' values are at those. A method shares the doubts of those that it builds on. There is no zero-point, thermal or spin–orbit term, and the two functionals have no added dispersion term. The values are for supercells with no spin polarisation, and a state with opposite moments on two parts of the defect can be lower.", "check_against_measurements": "The measured energies are few and unsure, and were converted to these references. Those of O vacancies are in MgO, SrO, BaO, Cu₂O and ThO₂, where ThO₂'s is of an ionised vacancy, and the methods agree far better with each other than with MgO's, BaO's and ThO₂'s. Those of F centres are in CsCl, CsBr and CsI.", "methods": [{"method": "r²SCAN", "program": "dft", "how": "Plane-wave PAW DFT at 520 eV, in 240 sites. The structures were relaxed with one mean-value k-point, and the value is from single points with 2×2×2 k-points.", "known_error": "It missed 5 measured O vacancies by 0.98 eV on average (at worst 1.89 too low), and 3 F centres by 0.27.", "formation_energy_eV": 5.13}, {"method": "HSE06", "program": "dft", "how": "r²SCAN's value, plus the change from r²SCAN to HSE06 in self-consistent single points, in 90 sites at 520 eV with 2×2×2 k-points.", "known_error": "It missed 5 measured O vacancies by 1.25 eV on average (at worst 2.31 too low), and 3 F centres by 0.53.", "formation_energy_eV": 4.91}, {"method": "RPA+ on r²SCAN's orbitals", "program": "dft", "how": "r²SCAN's value, plus the change from r²SCAN to exact exchange with random-phase correlation and a local short-range correction, evaluated once on r²SCAN's orbitals. That is for the whole cell of 90 sites at 500 eV, without the cores' correlation, at the one k-point (½, ½, 0).", "known_error": "It missed 5 measured O vacancies by 0.90 eV on average (at worst 1.82 too low), and 3 F centres by 0.13.", "formation_energy_eV": 5.37, "each_run_with_its_scf": ["25.8 minutes on 32 vCPUs, with 24 GiB", "20.3 minutes on 32 vCPUs, with 23 GiB", "0.5 minutes on 32 vCPUs, with 3 GiB"]}, {"method": "RPA+ on HSE06's orbitals", "program": "dft", "how": "HSE06's value, plus the change from HSE06 to exact exchange with random-phase correlation and a local short-range correction, evaluated once on HSE06's orbitals. That is for the whole cell of 90 sites at 500 eV, without the cores' correlation, at the one k-point (½, ½, 0).", "known_error": "It missed 5 measured O vacancies by 0.86 eV on average (at worst 1.76 too low), and 3 F centres by 0.12.", "formation_energy_eV": 5.4, "each_run_with_its_scf": ["26.4 minutes on 32 vCPUs, with 34 GiB", "25.5 minutes on 32 vCPUs, with 33 GiB", "1.1 minutes on 32 vCPUs, with 3 GiB"]}, {"method": "CCSD(T) embedded in RPA+", "program": "dft", "how": "The value in RPA+ on HSE06's orbitals, plus the change when coupled cluster with singles, doubles and perturbative triples replaces it for 48 electrons on and around 1 O and 4 Ga in the perfect crystal, and for the same region with its defect, in the same cell and at the same k-point. It keeps about 8 to 11 virtual natural orbitals for each occupied one, with an MP2 correction for more. The rest of the crystal stays in RPA+. The molecule is wholly in CCSD(T).", "known_error": "It missed 5 measured O vacancies by 0.84 eV on average (at worst 1.71 too low), and 3 F centres by 0.05. More virtual orbitals raised MgO's by 0.03 eV, but a Schottky pair's in NaCl by 0.27. No larger region was tried, and it could move a value by tenths of an eV.", "formation_energy_eV": 5.56, "each_run_with_its_scf_and_rpa": ["49.7 minutes on 32 vCPUs, with 34 GiB", "49.3 minutes on 32 vCPUs, with 33 GiB", "1.1 minutes on 32 vCPUs, with 3 GiB", "3.3 minutes on 32 vCPUs, with 8 GiB"]}], "warnings_in_those_runs": {"correlation_precision": "With these settings, the correlated method runs partly below double precision."}, "structures": {"about": "r²SCAN's places in the smaller cell, in Å, of the atoms near the change, in the perfect crystal and then with each defect. A star marks CCSD(T)'s region.", "unit_cell_ang": [[0.0, 3.039, 0.0], [-1.386, 0.0, 5.64], [6.127, -1.519, 0.0]], "supercell_ang": [[0.0, -9.117, 0.0], [7.513, -4.558, -5.64], [10.869, 0.0, 5.64]], "atoms": ["O* 0.00 0.00 0.00 → absent", "Ga* -1.34 0.00 1.30 → -1.06 0.00 1.12", "Ga* 1.89 0.00 0.69 → 1.85 0.00 0.73", "Ga* 0.17 1.52 -1.40 → 0.16 1.59 -1.45", "Ga* 0.17 -1.52 -1.40 → 0.16 -1.59 -1.45", "O 0.52 0.00 -2.56 → 0.47 0.00 -2.51", "O 2.05 -1.52 -0.72 → 1.99 -1.48 -0.71", "O 2.05 1.52 -0.72 → 2.00 1.49 -0.71", "O 1.54 -1.52 1.85 → 1.54 -1.54 1.86", "O 1.54 1.52 1.85 → 1.54 1.53 1.86", "O -1.74 1.52 -1.73 → -1.74 1.53 -1.73", "O -1.74 -1.52 -1.73 → -1.74 -1.53 -1.73", "O -2.33 1.52 1.02 → -2.30 1.48 1.01", "O -2.33 -1.52 1.02 → -2.30 -1.48 1.02", "O 0.00 3.04 0.00 → 0.00 3.04 -0.01", "O 0.00 -3.04 0.00 → 0.00 -3.05 -0.01", "O -0.87 0.00 3.08 → -0.90 0.00 3.04"]}, "run_times": ["r²SCAN relaxation of the crystal, in the DFT code (10 atoms): 24 s on 16 vCPUs (AMD EPYC).", "r²SCAN relaxation, in the DFT code, 3 runs (2 to 239 atoms): 8 to 85 s each on 16 vCPUs (AMD EPYC).", "r²SCAN single point, in the DFT code, 5 runs (2 to 240 atoms): 11 to 147 s each on 16 vCPUs (AMD EPYC).", "HSE06 single point, in the DFT code, 3 runs (2 to 90 atoms): 15 to 154 s each on 16 vCPUs (AMD EPYC).", "RPA+ single point on r²SCAN's orbitals, in the DFT code, 2 runs (89 to 90 atoms): 1,217 to 1,551 s each on 32 vCPUs (AMD EPYC).", "RPA+ single point, in the DFT code, 2 runs (2 atoms): 34 to 67 s each on 32 vCPUs (Intel Xeon).", "RPA+ single point on HSE06's orbitals, in the DFT code, 2 runs (89 to 90 atoms): 1,534 to 1,586 s each on 32 vCPUs (AMD EPYC).", "CCSD(T) within RPA+ single point on HSE06's orbitals, in the DFT code, 2 runs (89 to 90 atoms): 2,960 to 2,985 s each on 32 vCPUs (AMD EPYC).", "CCSD(T) within RPA+ single point, in the DFT code (2 atoms): 201 s on 32 vCPUs (Intel Xeon)."]}